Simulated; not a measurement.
{"property": "hyperfine couplings of a paramagnetic defect, as ESR and ENDOR would see them", "host": "hexagonal La₂O₃", "formula": "La2O3", "defect": "Y on a site of La next to a vacancy of O", "symbol": "Y_La–v_O", "charge": 1, "spin_S": "1/2", "lies_on": "site 1 of O's 2 kinds (6 La at a mean 2.73 Å in the crystal)", "method": "Every coupling is calculated by DFT, and not measured, in the plane-wave PAW program VASP 6.6.1 (a patched build), with the tensors as in Szász, Hornos, Marsman and Gali (Phys. Rev. B 88, 075202). Each is under its method's name: the screened hybrid HSE06; DD-PBE0, an unscreened hybrid with a share of 1/ε∞ = 0.225 of exact exchange (with ε∞ from r²SCAN in our DFT code); the meta-GGA r²SCAN; or the GGA PBEsol. With less exact exchange a trapped carrier tends to spread further. The cell has 120 sites, on r²SCAN's lattice from our DFT code, with the Γ point alone, a cutoff of 400 eV and the PAW files La_GW, O and Y_sv. The starting structure and the spin came from an earlier search over sites, shapes and spins, in r²SCAN and HSE06 in our DFT code. HSE06 relaxed it at that spin, aiming at forces under 0.05 eV/Å. Each method was then made self-consistent at that one structure and spin, from HSE06's orbitals. The contact term includes VASP's perturbative term for the core's polarisation at O, which VASP finds with a GGA's potential in every method. It leaves out the frozen core's polarisation at La and Y. No quadrupole coupling is given for La, as the field gradient there depends too much on the PAW file or on spin–orbit coupling. The calculation is scalar-relativistic, with no spin–orbit coupling, and so has no g shift and no orbital term. It has no vibrations either. Nuclear spins, moments and abundances are from EasySpin's table, after Stone (IAEA INDC(NDS)-0658 and 0650).", "lab_check": "For nuclei other than transition-metal guests' own, the method passed its check against 73 measured couplings of 45 centres: HSE06's median error in a coupling's size was 7%, with 65 within 30%. DD-PBE0's was 7%, r²SCAN's 10% and PBEsol's 19%. HSE06's median error in 16 measured quadrupole couplings' sizes was 8%, and 58 of 71 centres had the point group of their source's model. Signs weren't checked, and many of the measured values were read from abstracts or from others' tables. Another 8 measured centres have no finished calculation.", "known_error": "In tests in HSE06 on a few centres, the largest coupling of the atom with the most spin changed by up to 7% in a cell twice as large (5 centres, in SiC, AlN, Si₃N₄ and HfO₂), by up to 3% with a higher cutoff and finer grids (9 centres), and by under 1% when relaxed further (10). In the first two of those tests, weaker couplings changed by up to 11% and 6%. All of those were at the Γ point. For five more centres in smaller cells of InGaZnO₄, In₂O₃ and ZnO, three of them at a mean-value point, the higher cutoff and finer grids changed none by over 4%. In narrower gaps the spin reaches further, and the errors are larger: for Se⁺ in Si, in PBEsol, 512 sites on a mesh changed the nearest Si's coupling by about 20%, and a weaker one by over a factor of two. Each PAW file was tested on a few small radicals or free ions, against all-electron X2C in PySCF in the same functional, with the coupling's operator by our own code. Each isotope below has VASP's error in a for the worst test with s-like spin, and for the worst with pure p or d spin, whose a comes from polarisation alone, where there was such a test. Those errors are percentages of the all-electron HSE06 value, and a positive one lies on the side away from zero. With p or d spin, much of r²SCAN's and PBEsol's difference from HSE06 in a is this error in the core's treatment, so b and the atoms' spins compare the functionals more fairly. The field gradients weren't tested in that way. Quadrupole couplings of B, Zn, Ga, Ge and In may be somewhat off. Searching 61 defects again, with three times the random moves, found a lower state at 7 of their 183 stable charges (4%).", "definitions": "Couplings are for H = S·A·I, with the state's whole spin S, and include the sign of the isotope's magnetic moment. The isotropic part a is the contact term. The axial part b is half of the dipolar principal value of largest size, so an axial tensor has a + 2b along its axis and a − b across it. At g = 2, 28.0 MHz splits a line by 1 mT. Vzz is the electric field gradient's principal value of largest size, and η is |Vxx − Vyy|/|Vzz|. In the methods other than HSE06, b and Vzz are from the principal values whose axes lie nearest to HSE06's. An atom's spin is the net spin, in electrons, of all the space that is nearer to it than to any other atom, so a vacancy's is shared among its neighbours. The parts by angular momentum are those within its PAW sphere, which misses much of a diffuse orbital and can take in some of a neighbour's. Places are in Å from the defect's middle. They and the axes are in the Cartesian frame of the primitive cell below. A small v is a vacancy.", "structure_in_HSE06": {"in_words": "One Y lies on a 7-fold site of La, with 6 O at 2.19 to 2.61 Å. A 6-fold site of O is empty, 2.91 Å from the Y.", "atoms_as_element_x_y_z_spin": ["Y -1.04 0.60 -0.82 0.11", "O -2.88 1.66 -1.38 0.00", "O -0.86 -1.60 -1.28 0.04", "O 0.96 1.55 -1.28 0.04", "O -0.97 0.56 -3.09 0.00", "O -2.78 -0.50 0.77 0.00", "O -0.95 2.67 0.77 0.00", "La 3.06 0.59 -0.73 0.12", "La -1.00 -1.76 2.37 0.13", "La 1.02 -2.94 -0.74 0.12", "La 1.02 1.75 2.37 0.13", "La 3.11 -1.80 2.37 0.12", "O 2.95 0.50 2.94 0.03", "O 1.04 -2.81 2.93 0.03", "O 2.96 -1.71 -1.29 0.03", "O -0.87 0.50 3.01 0.03", "La -2.92 1.68 -3.82 0.00", "La -0.92 -1.69 -3.77 0.00", "La 1.02 1.64 -3.77 0.00", "La -2.84 1.64 2.29 0.00", "La -4.85 0.56 -0.70 0.00", "La -2.91 3.93 -0.70 0.00"]}, "spin_on_all_atoms_by_element": {"HSE06": {"La": 0.62, "O": 0.28, "Y": 0.11}, "DD-PBE0": {"La": 0.62, "O": 0.28, "Y": 0.11}, "r²SCAN": {"La": 0.62, "O": 0.27, "Y": 0.1}, "PBEsol": {"La": 0.63, "O": 0.27, "Y": 0.11}}, "isotopes": {"⁸⁹Y": {"I": "1/2", "γ/2π_MHz/T": -2.095, "natural_abundance_percent": 100.0, "tests_on_radicals": {"with pure d spin": "none", "with s-like spin": {"all_electron_a_in_HSE06_MHz": -782, "VASP's_error_percent": {"HSE06": 3, "r²SCAN": 4, "PBEsol": 3}}, "VASP's_error_in_b_in_HSE06_percent": 8}}, "¹³⁹La": {"I": "7/2", "γ/2π_MHz/T": 6.061, "Q_barn": 0.2, "natural_abundance_percent": 99.91, "tests_on_radicals": {"with pure d spin": "none", "with s-like spin": {"all_electron_a_in_HSE06_MHz": 2920, "VASP's_error_percent": {"HSE06": -8, "r²SCAN": -11, "PBEsol": -17}}, "VASP's_error_in_b_in_HSE06_percent": -2}}, "¹⁷O": {"I": "5/2", "γ/2π_MHz/T": -5.774, "Q_barn": -0.0256, "natural_abundance_percent": 0.038, "tests_on_radicals": {"with s-like spin": {"all_electron_a_in_HSE06_MHz": -275, "VASP's_error_percent": {"HSE06": 3, "r²SCAN": 15, "PBEsol": 6}}, "with pure p spin": {"all_electron_a_in_HSE06_MHz": -58.8, "VASP's_error_percent": {"HSE06": 5, "r²SCAN": 69, "PBEsol": 19}}, "VASP's_error_in_b_in_HSE06_percent": 2}}}, "about_the_shells": "No symmetry was imposed on the runs. The approximate point group has those of the crystal's operations that keep the nearby atoms within 0.07 Å (0.2 Å in a flexible network, if its bonds match), and the main spins and their couplings within 15%, in HSE06 or on a mesh if one was run. Spins and tensors are averaged over it, since the supercell and its k-point often have less symmetry than the defect. Where they split like nuclei by more than that, the group found is too low. A shell is the nuclei of one element that lie about as far from the defect's middle and whose principal values match within about 5% of the largest, by symmetry or by chance. Its values are their mean, and its place, neighbours and axis are those of one of them. Only the defect's own atoms, those with the most spin and the most strongly coupled are given, and none that lies nearly as close to the defect's image in the next cell. The values are for one frozen structure, whose spin can be gathered on fewer atoms than ESR finds. A real centre that hops or tunnels between like distortions shows their average, and one on another of the host's sites may differ.", "approximate_point_group": "Cs", "shells": [{"nucleus": "⁸⁹Y", "count": 1, "role": "the defect's own", "place_Å": "-1.04 0.60 -0.82", "from_the_nearest_atom_with_the_most_spin_Å": 3.97, "neighbours": "6 O at 2.19 to 2.61 Å", "spin_on_each_atom": {"HSE06": 0.106, "DD-PBE0": 0.106, "r²SCAN": 0.105, "PBEsol": 0.107}, "spin_in_its_sphere_in_HSE06": {"s": 0.004, "p": 0.017, "d": 0.024, "f": 0.002}, "isotropic_a_MHz": {"HSE06": -17.0, "DD-PBE0": -17.2, "r²SCAN": -18.7, "PBEsol": -21.1}, "axial_b_MHz": {"HSE06": -2.53, "DD-PBE0": -2.56, "r²SCAN": -2.96, "PBEsol": -2.61}, "principal_values_in_HSE06_MHz": [-22.0, -14.6, -14.3], "axis_of_b_in_HSE06": "0.61 -0.35 0.71"}, {"nucleus": "¹³⁹La", "count": 2, "role": "the one with the most spin in HSE06", "place_Å": "1.02 1.75 2.37", "neighbours": "6 O at 2.30 to 2.72 Å", "spin_on_each_atom": {"HSE06": 0.126, "DD-PBE0": 0.126, "r²SCAN": 0.127, "PBEsol": 0.125}, "spin_in_its_sphere_in_HSE06": {"s": 0.003, "p": 0.009, "d": 0.015, "f": 0.005}, "isotropic_a_MHz": {"HSE06": 128, "DD-PBE0": 128, "r²SCAN": 145, "PBEsol": 142}, "axial_b_MHz": {"HSE06": 22.2, "DD-PBE0": 22.4, "r²SCAN": 23.1, "PBEsol": 21.5}, "principal_values_in_HSE06_MHz": [173, 106, 106], "axis_of_b_in_HSE06": "0.00 0.80 0.61"}, {"nucleus": "¹³⁹La", "count": 1, "place_Å": "3.11 -1.80 2.37", "from_the_nearest_atom_with_the_most_spin_Å": 4.11, "neighbours": "6 O at 2.30 to 2.70 Å", "spin_on_each_atom": {"HSE06": 0.117, "DD-PBE0": 0.117, "r²SCAN": 0.117, "PBEsol": 0.117}, "spin_in_its_sphere_in_HSE06": {"s": 0.003, "p": 0.009, "d": 0.014, "f": 0.005}, "isotropic_a_MHz": {"HSE06": 123, "DD-PBE0": 123, "r²SCAN": 138, "PBEsol": 138}, "axial_b_MHz": {"HSE06": 20.9, "DD-PBE0": 21.0, "r²SCAN": 21.5, "PBEsol": 20.2}, "principal_values_in_HSE06_MHz": [165, 102, 102], "axis_of_b_in_HSE06": "0.68 -0.39 0.62"}, {"nucleus": "¹³⁹La", "count": 2, "place_Å": "1.02 -2.94 -0.74", "from_the_nearest_atom_with_the_most_spin_Å": 3.89, "neighbours": "6 O at 2.31 to 2.76 Å", "spin_on_each_atom": {"HSE06": 0.118, "DD-PBE0": 0.118, "r²SCAN": 0.118, "PBEsol": 0.118}, "spin_in_its_sphere_in_HSE06": {"s": 0.003, "p": 0.008, "d": 0.015, "f": 0.005}, "isotropic_a_MHz": {"HSE06": 121, "DD-PBE0": 121, "r²SCAN": 136, "PBEsol": 135}, "axial_b_MHz": {"HSE06": 19.7, "DD-PBE0": 19.9, "r²SCAN": 20.2, "PBEsol": 18.8}, "principal_values_in_HSE06_MHz": [161, 102, 101], "axis_of_b_in_HSE06": "0.00 0.77 0.64"}, {"nucleus": "¹³⁹La", "count": 2, "place_Å": "-0.92 -1.69 -3.77", "from_the_nearest_atom_with_the_most_spin_Å": 6.14, "neighbours": "7 O at 2.35 to 2.78 Å", "spin_on_each_atom": {"HSE06": 0.001, "DD-PBE0": 0.001, "r²SCAN": 0.001, "PBEsol": 0.002}, "isotropic_a_MHz": {"HSE06": 12.0, "DD-PBE0": 12.2, "r²SCAN": 12.0, "PBEsol": 15.1}, "axial_b_MHz": {"HSE06": 0.2, "DD-PBE0": 0.2, "r²SCAN": 0.2, "PBEsol": 0.18}, "principal_values_in_HSE06_MHz": [12.4, 11.8, 11.7], "axis_of_b_in_HSE06": "0.58 0.20 0.79"}, {"nucleus": "¹³⁹La", "count": 1, "place_Å": "3.00 -1.72 -3.77", "from_the_nearest_atom_with_the_most_spin_Å": 7.33, "neighbours": "7 O at 2.35 to 2.74 Å", "spin_on_each_atom": {"HSE06": 0.001, "DD-PBE0": 0.001, "r²SCAN": 0.001, "PBEsol": 0.001}, "isotropic_a_MHz": {"HSE06": 11.4, "DD-PBE0": 11.6, "r²SCAN": 11.3, "PBEsol": 14.6}, "axial_b_MHz": {"HSE06": 0.2, "DD-PBE0": 0.2, "r²SCAN": 0.2, "PBEsol": 0.2}, "principal_values_in_HSE06_MHz": [11.8, 11.2, 11.2], "axis_of_b_in_HSE06": "-0.61 0.35 0.71"}, {"nucleus": "¹³⁹La", "count": 1, "place_Å": "-0.92 0.52 5.43", "from_the_nearest_atom_with_the_most_spin_Å": 3.82, "neighbours": "7 O at 2.35 to 2.75 Å", "spin_on_each_atom": {"HSE06": 0.001, "DD-PBE0": 0.001, "r²SCAN": 0.001, "PBEsol": 0.001}, "isotropic_a_MHz": {"HSE06": 10.6, "DD-PBE0": 10.8, "r²SCAN": 10.9, "PBEsol": 13.7}, "axial_b_MHz": {"HSE06": 0.16, "DD-PBE0": 0.16, "r²SCAN": 0.17, "PBEsol": 0.15}, "principal_values_in_HSE06_MHz": [10.9, 10.5, 10.4], "axis_of_b_in_HSE06": "-0.59 0.34 0.73"}, {"nucleus": "¹⁷O", "count": 2, "place_Å": "-0.86 -1.60 -1.28", "from_the_nearest_atom_with_the_most_spin_Å": 3.65, "neighbours": "1 Y at 2.26 Å and 3 La at 2.37 to 2.50 Å", "spin_on_each_atom": {"HSE06": 0.045, "DD-PBE0": 0.045, "r²SCAN": 0.044, "PBEsol": 0.041}, "spin_in_its_sphere_in_HSE06": {"s": 0.001, "p": 0.006}, "isotropic_a_MHz": {"HSE06": -5.68, "DD-PBE0": -5.65, "r²SCAN": -6.55, "PBEsol": -4.84}, "core's_part_of_a_in_HSE06_MHz": 1.03, "axial_b_MHz": {"HSE06": -1.64, "DD-PBE0": -1.64, "r²SCAN": -1.87, "PBEsol": -1.14}, "principal_values_in_HSE06_MHz": [-8.96, -4.06, -4.02], "axis_of_b_in_HSE06": "0.45 0.34 0.83", "quadrupole_coupling_eQVzz/h_MHz": {"HSE06": -0.81, "DD-PBE0": -0.81, "r²SCAN": -0.81, "PBEsol": -0.8}, "η_in_HSE06": 0.26}], "agreement_between_methods": {"about": "Each is against HSE06. The overlap is 1 − Σ|s − s′|/Σ(|s| + |s′|) over all atoms, and is 1 where their spins are the same. The counts and the mean are over the shells above that have a principal value of 5 MHz or more in HSE06, and the mean is of the changes' sizes, in the principal value whose axis lies nearest to that of HSE06's largest. DD-PBE0 has nearly HSE06's share of exact exchange in this host, so their agreement is little test.", "DD-PBE0": {"overlap_of_the_atoms'_spins": 1.0, "shells_with_the_same_sign_of_a": "8 of 8", "same_strongest_shell": true, "mean_change_in_the_largest_principal_value_percent": 1}, "r²SCAN": {"overlap_of_the_atoms'_spins": 0.99, "shells_with_the_same_sign_of_a": "8 of 8", "same_strongest_shell": true, "mean_change_in_the_largest_principal_value_percent": 8}, "PBEsol": {"overlap_of_the_atoms'_spins": 0.98, "shells_with_the_same_sign_of_a": "8 of 8", "same_strongest_shell": true, "mean_change_in_the_largest_principal_value_percent": 18}}, "host_crystal": {"space_group": "P-3m1", "primitive_cell_Å": ["3.9352 0.0000 0.0000", "-1.9676 3.4080 0.0000", "0.0000 0.0000 6.1270"], "supercell_matrix": [[2, 4, 0], [2, -2, 0], [-1, -2, -2]], "nearest_image_Å": 13.6}, "run_times": ["a rough start in PBEsol or PBEsol+U, an HSE06 relaxation, and the couplings in HSE06 and then in the three other methods, in VASP (119 atoms): 8,476 s on 16 vCPUs (AMD EPYC)."]}